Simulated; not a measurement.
{"formula": "K2CeTa5O15", "space_group": "P4/mbm", "property": "relaxed structure and formation energy", "method": {"name": "r²SCAN+U (U = 1 eV on Ce)", "program": "dft", "known_error": "On oxides and halides of Ce and uranium in our tests, it missed measured formation enthalpies by 0.04 eV per atom on average."}, "notes": ["A learned potential took the relaxation's first steps, and DFT finished it. No distortion of lower symmetry was looked for, except any that an order of spins or orbitals brings, so the crystal may be unstable against one.", "The values with spin–orbit coupling rest on a further run, with no atom moved and the spins started along c. All the others leave it out.", "The hull is built from a list of measured and predicted phases of these elements, in the same method. Most of those were relaxed by a learned potential and then loosely by DFT, which in a few left the potential's cell as it was.", "The energies of the metals with a U, and of O₂, F₂ and Cl₂, each have a shift that is fitted to measured formation enthalpies.", "A label such as Ta1 counts that element's sites, in the structure's order.", "The formation energy is relative to bcc K, Ce's fitted energy, bcc Ta and O₂'s fitted energy.", "Our list of phases has no other structure of this formula, so none was compared.", "The electrons with a U may settle in several states, and this is the lowest that a search found in this cell. The moment on Ce is the spin alone, without the orbital moment, which opposes the spin and is usually larger.", "The formation energy isn't corrected for spin–orbit coupling.", "In our tests on UO₂, CeO₂ and CeF₃, the gap in r²SCAN+U was about 1 to 3 eV too narrow (against the measured gaps in Chen and Kaltsoyannis, J. Phys. Chem. C 126, 11426, 2022; Lukens et al., Chemical Science, 2023; and Itoh et al., Journal of Luminescence, 2009).", "r²SCAN+U can choose the wrong magnetic order, or give one to a crystal that really has none."], "caution": "Some of these results are doubtful; see the notes after them.", "structure": {"cell": {"a": 12.591, "c": 3.918}, "sites": [["K", "4g", 0.1695, 0.6695, 0], ["Ce", "2a", 0, 0, 0], ["Ta", "2c", 0, 0.5, 0.5], ["Ta", "8j", 0.0766, 0.2139, 0.5], ["O", "2d", 0, 0.5, 0], ["O", "4h", 0.2835, 0.7835, 0.5], ["O", "8i", 0.0776, 0.1937, 0], ["O", "8j", 0.0019, 0.6573, 0.5], ["O", "8j", 0.0611, 0.8672, 0.5]], "relaxed_in": "r²SCAN+U (U = 1 eV on Ce)", "before_relaxation": {"source": "a calculated one from the Materials Project", "space_group": "P4/mbm", "cell": {"a": 12.704, "c": 3.952}, "sites": [["K", "4g", 0.1691, 0.6691, 0], ["Ce", "2a", 0, 0, 0], ["Ta", "2c", 0, 0.5, 0.5], ["Ta", "8j", 0.0764, 0.2134, 0.5], ["O", "2d", 0, 0.5, 0], ["O", "4h", 0.284, 0.784, 0.5], ["O", "8i", 0.0762, 0.1931, 0], ["O", "8j", 0.0014, 0.6573, 0.5], ["O", "8j", 0.0611, 0.868, 0.5]]}}, "values": {"formation_energy_eV_per_atom": -3.266, "energy_above_hull_meV_per_atom": 0, "band_gap_eV": 1.26, "gap_is_direct": false, "least_direct_gap_eV": 1.33, "density_g_per_cm3": 7.29, "volume_Å3_per_atom": 13.5, "magnetic_order": "ferromagnetic", "kind_of_order_is_decided_in_this_method": false, "net_moment_μB_per_formula_unit": 1.0, "band_gap_with_spin_orbit_eV": 1.19, "dimensions_of_bonding": 3, "is_polar": false, "nearest_neighbours_Å": {"Ta–O": 1.9, "Ce–O": 2.63, "K–O": 2.82}, "neighbours": {"K": "9 O at 2.82 to 3.20 Å [4 more O at 3.45 Å]", "Ce": "12 O (4 at 2.63 and 8 at 2.69 Å) [CeO₁₂ cuboctahedron]", "Ta1 and Ta2": "6 O at 1.90 to 2.05 Å [TaO₆ octahedron, angles 80 to 96°]", "O1": "2 Ta at 1.96 Å (180° apart) and 2 K at 3.02 Å", "O2 and O4": "2 Ta at 1.90 to 1.98 Å (143 to 148° apart) and 2 K at 2.82 to 2.88 Å", "O3": "2 Ta at 1.98 Å (165° apart), 1 Ce at 2.63 Å and 1 K at 3.20 Å", "O5": "2 Ta at 2.01 and 2.05 Å (170° apart) and 2 Ce at 2.69 Å"}, "shortest_distances_of_other_pairs_Å": {"Ce–Ta": 3.47, "K–Ta": 3.6, "Ta–Ta": 3.73, "K–K": 3.92, "Ce–Ce": 3.92}, "lowest_mixture_of_other_formulas": [{"formula": "K2Ta4O11", "space_group": "R-3c", "share_of_atoms": 0.739, "formation_energy_eV_per_atom": -3.118, "structure_is_from": "the Materials Project"}, {"formula": "CeTaO4", "space_group": "P2_1/c", "share_of_atoms": 0.261, "formation_energy_eV_per_atom": -3.61, "structure_is_from": "the Materials Project"}], "energy_above_that_mixture_meV_per_atom": -20}, "measured": ["Measured on K4Ce2Ta10O30 (phase not stated): optical gap 2.3 eV."], "notes_on_the_results": {"notes": ["Another state ties with parallel spins, which are shown by convention.", "The lowest orders that were compared lie within 1 meV per magnetic atom of each other, so in this method the crystal would order only below about 10 K, if at all, unless other pairs of spins couple more strongly.", "Through its 12 O, Ce shares faces with 2 Ce and 8 Ta. Through its 6 O, Ta1 shares corners with 6 Ta (Ta–O–Ta 148 to 180°). Through its 6 O, Ta2 shares faces with 2 Ce, and corners with 6 Ta (Ta–O–Ta 143 to 170°). That count leaves out K.", "The relaxed crystal is itself among the listed phases, one from the Materials Project, and the Materials Project or the COD lists a sample in its space group.", "The magnetic order is undecided, since the lowest states are too close to rank with confidence.", "Occupations of the f shells' natural orbitals, out of 1 for each spin, with U = 1 eV on Ce: Ce, majority 0.98, 0.03 × 2, 0.02, 0.01 × 3 and minority 0.03 × 2, 0.02, 0.01 × 4.", "The band gap is indirect, from A to a point near k = (0.25, 0.25, 0). Both edges of the gap belong to the majority spin. The least direct gap within one spin lies at a point near k = (0.25, 0.25, 0). Here k is in the reciprocal axes of the conventional cell."]}, "run_times": {"relaxation_and_ground_state": ["The learned potential PET-MAD, first guess at the structure, which DFT may not use (46 atoms): 13 s on 4 vCPUs (AMD EPYC).", "r²SCAN+U single point, 6 runs (46 atoms): from 1.7 min (16 k-points, light settings) to 2.8 min (16 k-points, spin-polarised) on 4 vCPUs, summing to 14 min.", "r²SCAN+U single point, 9 runs (spin-polarised): from 34 s (46 atoms, 16 k-points, light settings) to 4.9 min (92 atoms, 48 k-points) on 16 vCPUs (AMD EPYC), summing to 14 min.", "r²SCAN+U single point (92 atoms, 48 k-points, spin-polarised): 6.1 min on 32 vCPUs (AMD EPYC).", "r²SCAN+U search for the lowest filling of the orbitals, 2 runs (46 atoms, 4 k-points, spin-polarised, light settings): 48 to 64 s each on 4 vCPUs (AMD EPYC).", "r²SCAN+U relaxation (46 atoms, 16 k-points, spin-polarised, 7 steps): 4.2 min on 16 vCPUs (AMD EPYC).", "r²SCAN+U single point with band energies, 3 runs (46 atoms, spin-polarised): from 49 s (12 k-points, bands at 12 k-points) to 2.1 min (96 k-points, bands at 41 k-points) on 16 vCPUs (AMD EPYC), summing to 4.3 min.", "r²SCAN+U+SOC single point with band energies (46 atoms, 12 k-points, bands at 12 k-points): 9.2 min on 16 vCPUs (AMD EPYC).", "Together these used 13 vCPU-hours."]}}